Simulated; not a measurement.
{"formula": "Sr2Rh2Zn3", "space_group": "C2/m", "property": "plasma frequency and Fermi velocity", "method": {"name": "r²SCAN", "program": "The DFT code and BoltzTraP2 26.3.1", "known_error": "In our tests on 28 metals, its plasma frequencies missed the measured ones by 13% in the median and were mostly too high, most of all in the magnets Fe and FeSn, at 1.7 and 2.6 times the measured."}, "notes": ["BoltzTraP2 interpolated the bands from 1024 irreducible k-points. The sums over the Fermi surface are at 300 K, without spin–orbit coupling. The plasma frequency is Drude's, unscreened. All electrons are taken to have one mean free path λ, which isn't calculated. Correlations that make electrons heavier are left out."], "values": {"plasma_frequency_eV": 3.83, "rms_fermi_velocity_1e5_m_per_s": 5.27, "resistivity_times_mean_free_path_1e-16_ohm_m2": 18.5, "lowest_plasma_frequency_eV": 2.89, "highest_plasma_frequency_eV": 4.46, "resistivity_times_mean_free_path_along_best_axis_1e-16_ohm_m2": 14.9, "resistivity_times_mean_free_path_along_worst_axis_1e-16_ohm_m2": 28.1}, "structure": {"cell": {"a": 10.943, "b": 4.163, "c": 7.427, "beta": 119.15}, "sites": [["Sr", "4i", 0.3676, 0, 0.2312], ["Rh", "4i", 0.367, 0, 0.802], ["Zn", "2a", 0, 0, 0], ["Zn", "4i", 0.1661, 0, 0.4251]], "relaxed_in": "r²SCAN", "starting_structure": "a calculated one from the Alexandria database"}, "ground_state": {"method": "r²SCAN", "program": "dft", "energy_above_hull_meV_per_atom": 2, "magnetic_order": "none"}, "notes_on_the_results": {"notes": ["The plasma frequency is 4.46 eV along b, 3.95 at 13° from the normal to the ab plane and 2.89 at 13° from a, with a root mean square of 3.83. On their own k-mesh, these sums have 0.43 states per eV and atom at the Fermi level.", "The resistivity times λ is 14.9 × 10⁻¹⁶ Ω m² along b, 16.7 at 19° from the normal to the ab plane and 28.1 at 19° from a, with a harmonic mean of 18.5."]}, "run_times": {"this_property": ["r²SCAN single point with band energies, 5 runs (7 atoms, 288 k-points): from 10 s (bands at 144 k-points) to 17 s (bands at 1,024 k-points) on 16 vCPUs (AMD EPYC), summing to 59 s.", "BoltzTraP2, band interpolation and Boltzmann transport, 3 runs (7 atoms, 4 bands): from 4 s (144 irreducible k-points) to 8 s (1,024 irreducible k-points) on 4 vCPUs (AMD EPYC), summing to 17 s.", "Together these used 17 vCPU-minutes."]}}